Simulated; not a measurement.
{"formula": "BaLaAs2Se6", "space_group": "P2_1/c", "property": "spin–orbit splittings at the band edges", "method": {"name": "r²SCAN with spin–orbit coupling", "program": "dft", "known_error": "In our tests on 11 semiconductors with no atom heavier than tellurium, r²SCAN's split-off energies were typically 5% under the measured ones (in Carrier and Wei, arXiv:cond-mat/0403409), while its gaps are usually too narrow, and its spin splittings have had only one test against measurement (Sakano et al., arXiv:1205.3005)."}, "notes": ["The bands, and so the gap, were made self-consistent with spin–orbit coupling, with no atom moved.", "The crystal has an inversion, which with time reversal keeps every level twofold, so no band's spins are split.", "Coordinates of k are in the reciprocal axes of the conventional cell.", "The remaining notes are on the crystal's structure and ground state.", "The gap in r²SCAN+rVV10 is typically 20 to 30% too narrow, by our tests."], "values": {"r²SCAN_gap_without_the_coupling_eV": 1.36, "r²SCAN_gap_with_the_coupling_eV": 1.35, "valence_top_at": "near k = (0.5, 0, −0.25)", "conduction_bottom_at": "near k = (0.01, 0, 0.5)", "valence_spin_splitting_meV": 0, "valence_spin_splitting_coefficient_α_eV_Å": 0, "conduction_spin_splitting_meV": 0, "conduction_spin_splitting_coefficient_α_eV_Å": 0}, "structure": {"cell": {"a": 4.482, "b": 14.9, "c": 16.381, "beta": 93.38}, "sites": [["Ba", "4e", 0.2481, 0.202, 0.1786], ["La", "4e", 0.2853, 0.1316, 0.9079], ["As", "4e", 0.3227, 0.5373, 0.8032], ["As", "4e", 0.3636, 0.6348, 0.0171], ["Se", "4e", 0.1749, 0.0123, 0.0599], ["Se", "4e", 0.2382, 0.163, 0.383], ["Se", "4e", 0.2386, 0.6765, 0.722], ["Se", "4e", 0.2531, 0.7117, 0.4722], ["Se", "4e", 0.2996, 0.0874, 0.5917], ["Se", "4e", 0.3273, 0.5258, 0.2873]], "relaxed_in": "r²SCAN+rVV10", "starting_structure": "a guess, made by putting other elements into another crystal's structure, and relaxing or resizing it with learned potentials"}, "ground_state": {"method": "r²SCAN+rVV10", "program": "dft", "energy_above_hull_meV_per_atom": 0, "magnetic_order": "none"}, "notes_on_the_results": {"notes": ["Without the coupling, neither edge is a threefold level that lies clear of the other bands, so no split-off energy is given."]}, "run_times": {"this_property": ["r²SCAN single point (40 atoms, 8 k-points): 46 s on 4 vCPUs (Intel Xeon).", "r²SCAN single point (40 atoms, 40 k-points): 28 s on 16 vCPUs (Intel Xeon).", "r²SCAN single point with band energies, 3 runs (40 atoms, 8 k-points): from 26 s (bands at 15 k-points) to 48 s (bands at 23 k-points) on 16 vCPUs (Intel Xeon), summing to 1.9 min.", "r²SCAN+SOC single point with band energies (40 atoms, 8 k-points, with a search for the band edges over many further k-points): 2.4 min on 16 vCPUs (Intel Xeon).", "Together these used 81 vCPU-minutes."]}}